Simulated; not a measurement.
{"formula": "BiMn3O8", "space_group": "P4_332", "property": "Bader charges", "method": {"name": "r²SCAN+U (U = 1.7 eV on Mn), with Bader's analysis of the density", "program": "our DFT code", "known_error": "In our tests on over 100 crystals, our DFT code's and VASP's mean charges of an element differed by 0.01 e in the median, and by about 0.3 e at most, in perchlorates, where our DFT code's match a calculation with all the electrons."}, "notes": ["A Bader charge is not an oxidation state: in a salt it's usually smaller, and in an alloy it also counts how the atoms share the space.", "Our own script averages the atoms' charges, and gives any maximum of the density on a bond between two like atoms of a non-metal or metalloid to those atoms.", "The values leave out spin–orbit coupling.", "The remaining notes are on the crystal's structure and ground state.", "In our tests on oxides, the gap in r²SCAN with a U missed measured ones by 0.5 eV on average, and was about as often too wide as too narrow.", "r²SCAN+U can choose the wrong magnetic order, or give one to a crystal that really has none."], "structure": {"cell": {"a": 8.473}, "sites": [["Bi", "4a", 0.125, 0.125, 0.125], ["Mn", "12d", 0.125, 0.5983, 0.6517], ["O", "8c", 0.3761, 0.3761, 0.3761], ["O", "24e", 0.0707, 0.8617, 0.097]], "relaxed_in": "r²SCAN+U (U = 1.7 eV on Mn)", "starting_structure": "a calculated one from the Alexandria database"}, "values": {"mean_charges_e": {"Bi": 2.18, "Mn": 1.98, "O": -1.02}, "mean_basin_volumes_Å3": {"Bi": 17.7, "Mn": 6.7, "O": 14.2}}, "ground_state": {"method": "r²SCAN+U", "program": "our DFT code", "energy_above_hull_meV_per_atom": 123, "magnetic_order": "ferromagnetic"}, "run_times": {"this_property": ["Our DFT code, r²SCAN+U single point with Bader charges (48 atoms, 5×5×5 k-mesh, spin-polarised): 1.9 min on 16 vCPUs (Intel Xeon)."]}}